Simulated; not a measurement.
{"material": "amorphous La₅₀Ni₄₄P₆", "nominal_atomic_percent": {"La": 50.0, "Ni": 44.0, "P": 6.0}, "how_its_cells_were_made": "The learned potential PET-MAD-S 1.6 cooled 6 melts of about 100 atoms (starting temperature 1900 to 2200 K) at 21 to 24 K/ps, with its pressure corrected to DFT's, to 45% of their starting temperature, and then to 300 K in a few ps. VASP, in r²SCAN at one k-point, without spin, then relaxed each glass's atoms and volume at 0 K. So fast a quench leaves more disorder than a real glass has, and the composition may really crystallise or unmix.", "cell": "Number 5 of 6. One cell's values scatter about the glass's.", "atoms_in_the_cell": {"La": 50, "Ni": 44, "P": 6}, "structure": {"method": "A learned potential's quench, relaxed in r²SCAN by VASP.", "cubic_cell_side_angstrom": 13.33, "positions_angstrom": {"La": [[0.77, 8.08, 4.47], [3.82, 1.0, 9.29], [10.21, 8.24, 4.1], [4.47, 3.0, 2.2], [3.72, 6.1, 6.91], [0.3, 2.01, 1.31], [5.65, 8.22, 13.27], [4.09, 1.31, 5.5], [4.23, 6.76, 3.04], [0.79, 12.96, 11.55], [7.95, 10.74, 12.34], [8.11, 3.12, 4.77], [0.86, 12.8, 7.24], [0.12, 8.87, 11.71], [3.13, 10.5, 9.76], [2.94, 10.68, 0.21], [7.23, 6.17, 5.43], [8.23, 6.33, 1.55], [6.49, 12.09, 9.42], [5.69, 13.13, 0.36], [5.29, 10.29, 2.96], [7.46, 4.85, 10.89], [3.32, 10.24, 6.11], [0.72, 5.28, 10.69], [10.97, 4.44, 12.31], [9.2, 0.53, 7.22], [1.38, 4.06, 4.3], [11.64, 0.27, 4.23], [11.21, 12.71, 0.5], [12.72, 9.6, 1.69], [11.51, 3.85, 6.47], [11.99, 2.07, 9.5], [1.72, 12.0, 3.39], [5.81, 8.23, 9.31], [7.38, 0.0, 3.9], [8.58, 1.27, 11.3], [3.96, 5.62, 12.04], [10.97, 4.3, 2.76], [1.54, 3.43, 7.76], [7.96, 2.85, 1.14], [9.01, 10.96, 2.32], [10.75, 11.47, 10.21], [0.8, 6.03, 1.1], [3.13, 2.16, 12.42], [9.91, 7.01, 8.1], [0.78, 7.94, 8.27], [9.71, 7.9, 11.49], [6.3, 3.18, 7.89], [11.57, 10.16, 6.97], [7.28, 10.3, 6.32]], "Ni": [[7.79, 8.86, 1.57], [5.26, 5.5, 9.25], [11.85, 6.62, 10.43], [5.26, 3.31, 10.46], [13.05, 2.49, 12.13], [0.27, 10.81, 5.33], [6.39, 4.69, 3.08], [11.73, 6.96, 2.06], [0.69, 12.36, 0.88], [3.09, 6.86, 9.6], [3.31, 8.39, 11.45], [11.59, 10.71, 4.06], [4.06, 12.62, 11.5], [2.59, 8.98, 2.46], [4.68, 12.15, 7.44], [10.08, 5.68, 5.33], [2.41, 7.93, 0.35], [5.9, 3.0, 12.75], [5.83, 1.14, 11.21], [3.24, 4.28, 9.66], [9.88, 1.56, 2.58], [2.36, 1.33, 3.25], [8.57, 0.02, 1.0], [5.2, 10.37, 11.61], [10.53, 4.76, 9.5], [0.69, 5.81, 6.28], [12.49, 1.41, 6.75], [6.86, 8.31, 3.71], [10.7, 10.11, 12.71], [8.9, 4.35, 7.19], [11.94, 7.11, 6.3], [6.49, 0.35, 6.65], [12.37, 5.99, 4.18], [11.86, 7.03, 13.02], [4.37, 13.22, 2.9], [5.94, 5.17, 0.6], [10.84, 2.09, 0.35], [1.01, 1.6, 5.2], [1.48, 2.46, 10.39], [11.38, 0.83, 11.66], [2.79, 0.33, 1.06], [5.14, 12.14, 5.03], [12.57, 5.54, 8.31], [10.15, 8.37, 0.93]], "P": [[9.67, 11.54, 5.16], [5.04, 4.2, 4.95], [5.32, 8.29, 5.47], [0.17, 10.81, 9.39], [8.57, 9.69, 9.07], [9.16, 3.09, 8.97]]}}, "density": {"method": "The volume that VASP's r²SCAN gave after the learned potential's quench.", "known_error": "Against 31 measured amorphous metals it was 3% high on average, and its root-mean-square error in a change was 9%.", "g_per_cm3": 6.81}, "resistivity": {"method": "Calculated by the Kubo–Greenwood formula, in r²SCAN without spin, by our plane-wave PAW DFT code, at 500 eV on a shifted 3×3×3 mesh. The formula's delta function is broadened to a half-width of 0.1 eV at 1/e of its height. The conductivity is averaged over the axes. The structure is VASP's relaxed one, with no thermal motion, so the temperature enters only by the Fermi function. Spin–orbit coupling, localisation beyond the cell, and a real sample's impurities, voids and surfaces are left out.", "known_error": "It narrowly missed our bar on 93 measured amorphous metals with under 40% of Mn, Fe and Co. It was about 10% low on average, and the root-mean-square error of the logarithm was 26% (32% among films), against 53% for one constant. By a split made afterwards, the 71 that are based on transition metals give 21% against 28%, with 83% of clearly different pairs in the right order, where our bar is 85%. All ten that measure over 300 µΩ cm came out at 0.4 to 0.7 of that. Only one of the 93 held nitrogen, and none was a boride or phosphide of an early transition metal.", "at_300_k_microohm_cm": 226.0, "at_other_broadenings_microohm_cm": {"0.05 eV": 235.0, "0.2 eV": 211.0, "0.4 eV": 207.0}, "notes_on_the_results": {"cautions": ["The ten checked alloys that were calculated at over 200 µΩ cm came out at 0.5 to 1.4 of their measured values, and mostly too low."]}}, "density_of_states": {"method": "Our sums over the same levels, in r²SCAN without spin, by our plane-wave PAW DFT code, each broadened by exp(−x²/s²) with s = 0.15 eV, and counting both spins.", "known_error": "It wasn't checked against measurements. A measured Sommerfeld coefficient is larger than the bare one, by the electrons' coupling to vibrations and spins.", "at_the_fermi_level_per_ev_and_atom": 0.78}, "run_times": ["r²SCAN ground state and Kubo–Greenwood sums in our DFT code (100 atoms): 654 s on 16 vCPUs (AMD EPYC)."]}